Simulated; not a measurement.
{"formula": "Ti3C2O", "space_group": "C2/m", "property": "electron–phonon coupling and superconductivity", "method": {"name": "Harmonic phonons and their coupling to the electrons by linear response in r²SCAN, without spin–orbit coupling, and then the isotropic Eliashberg equations, with an assumed μ* of 0.13, the conventional value (arXiv:cond-mat/9604124), which we take at the phonons' root mean square energy", "program": "dft", "known_error": "In our tests on 39 superconductors it gave 0.3 to 5.5 times the measured transition temperature, and typically 1.3 times, on 20 its λ was typically 1.5 times the value inferred from experiment, and a few metals that hardly superconduct, or don't, got transitions of up to 12 K."}, "notes": ["The mesh of phonons stands for a supercell 12 Å wide. The electrons' smearing of 0.4 eV, with which the phonons were calculated, can hide a weak charge-density wave. For the sums over the Fermi surface, the phonons and their coupling were interpolated onto a much denser mesh.", "With an eighth of the points on the mesh for the Fermi surface, λ comes out within 1%, and the transition within 0.1 K. The full mesh's density of states is within 3% of the converged one. The phonons' own mesh wasn't refined. At q = (0, 1, 0), q = (0, 1, 0.5), q = (0.5, 0.5, 0) and q = (0.5, 0.5, −0.5) in the reciprocal axes of the cell that is given, where a distortion would double the primitive cell, the phonons are merely interpolated, so an instability there could be missed.", "Our own script gets the gap at 0 K, which is Δ and not 2Δ, from the isotropic transition by Mitrović's fit, the coherence length from that gap, and the penetration depth from λ and the plasma energy, as means over directions for a crystal without defects."], "caution": "Some of these results are doubtful; see the notes after them.", "values": {"electron_phonon_coupling_lambda": 0.38, "lambda_by_the_element_that_moves": {"Ti": 0.23, "C": 0.1, "O": 0.06}, "three_lowest_branches_share_of_lambda_percent": 12, "most_strongly_coupled_share_of_the_zone_that_gives_half_of_lambda_percent": 45, "superconducting_temperature_K": 0.54, "superconducting_temperature_at_other_mu_star_K": {"0.10": 1.4, "0.16": 0.15}, "superconducting_temperature_anisotropic_K": 0.71, "superconducting_temperature_by_mcmillans_formula_K": 0.63, "superconducting_temperature_by_allen_and_dynes_formula_K": 0.64, "superconducting_gap_meV": 0.083, "london_penetration_depth_nm": 50, "coherence_length_nm": 850, "sommerfeld_coefficient_with_phonon_enhancement_mJ_per_K2_per_mol_of_formula_units": 7.3, "states_of_both_spins_at_fermi_level_per_eV_per_atom": 0.38, "plasma_energy_eV": 4.6, "root_mean_square_fermi_speed_1e6_m_per_s": 0.47, "coupling_weighted_logarithmic_mean_phonon_energy_meV": 42, "coupling_weighted_root_mean_square_phonon_energy_meV": 50, "lambda_times_mean_square_phonon_energy_meV2": 970, "phonon_energy_below_which_half_of_lambda_lies_meV": 42, "highest_phonon_energy_meV": 87}, "structure": {"cell": {"a": 5.276, "b": 9.124, "c": 5.299, "beta": 109.52}, "sites": [["Ti", "4i", 0.2639, 0, 0.7561], ["Ti", "8j", 0.2487, 0.3388, 0.764], ["C", "2a", 0, 0, 0], ["C", "2d", 0, 0.5, 0.5], ["C", "4g", 0, 0.3333, 0], ["O", "4h", 0, 0.166, 0.5]], "relaxed_in": "r²SCAN", "starting_structure": "a guess, made by putting other elements into another crystal's structure, and relaxing or resizing it with learned potentials"}, "ground_state": {"method": "r²SCAN", "program": "dft", "energy_above_hull_meV_per_atom": 0, "magnetic_order": "none"}, "notes_on_the_results": {"notes": ["The anisotropic transition temperature is from equations that let the gap vary over the Fermi surface, and follow the density of states away from the Fermi level. At a quarter of that temperature, the middle 90% of the states at the Fermi level have gaps of 0.064 to 0.134 meV, a spread of 69% of their mean. With a transition under 1 K, that spread is unsure, and isn't among the values."]}, "run_times": {"this_property": ["r²SCAN single point (12 atoms, 84 k-points): 11 s on 4 vCPUs (Intel Xeon).", "r²SCAN single point (12 atoms, 768 k-points): 18 s on 16 vCPUs (Intel Xeon).", "r²SCAN relaxation (12 atoms, 288 k-points, 5 steps): 14 s on 16 vCPUs (Intel Xeon).", "r²SCAN DFPT electron–phonon coupling with its ground state, Boltzmann resistivity and Eliashberg equations (12 atoms, 486 k-points, 18-point q-mesh, 9,216-point fine k- and q-mesh): 50 min on 60 vCPUs (Intel Xeon).", "Together these used 50 vCPU-hours."]}}